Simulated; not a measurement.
{"formula": "ZrS2", "space_group": "P6_3mc", "property": "point defect", "of": {"defect": "V on Zr's site"}, "method": {"name": "r²SCAN+rVV10 supercell at one k-point, searched from several starting structures in PBEsol, corrected for its size, and set against HSE06's band edges", "program": "VASP 6.6.1, with our DFT code for the band edges and the permittivity, and pydefect 0.10.1 for the correction", "known_error": "Twenty-nine levels of Ti to Cu, nearly all in tetrahedral semiconductors, were 0.2 eV from measured ones on average, but both in gaps of over 3.5 eV were 0.8 too high; formation energies were 0.5 eV off for Schottky and Frenkel pairs, nearly all in halides, and a like calculation of neutral oxygen vacancies was 0.8 eV off."}, "notes": ["Charges from +1 to −1 were calculated, in a supercell of 54 atoms whose images lie 11.0 Å apart. There, at one mean-value k-point, away from Γ, VASP relaxed 15 defect structures with PBEsol, and then, with r²SCAN+rVV10, the best at each charge that the defect held. A relaxation stops, often at its first step in the second functional, once it is predicted to gain under 4 meV more in the first or 8 meV in the second, and that gain is counted. One that runs out of steps may have up to 50 meV left. The size correction (after Kumagai and Oba) uses a static permittivity of 5 to 43 by axis.", "Where V has a partly filled d or f shell, its levels are less sure, since r²SCAN misplaces such a shell.", "Only the nearest neighbours are listed, so longer bonds may be left out.", "The remaining notes are on the crystal's structure and ground state.", "The gap in r²SCAN+rVV10 is typically 20 to 30% too narrow, by our tests."], "values": {"host_band_gap_eV": 1.78, "stable_charges": [1, 0, -1], "transition_levels": [{"charges": "+1/0", "above_valence_band_eV": 0.38, "below_conduction_band_eV": 1.41}, {"charges": "0/-1", "above_valence_band_eV": 0.83, "below_conduction_band_eV": 0.96}], "formation_energy_with_fermi_level_at_valence_band_top_eV": {"+1": 0.62, "0": 1.0, "-1": 1.83}, "formation_energy_with_fermi_level_in_mid_gap_eV": 0.94, "growth_for_these_energies": {"favours_the_defect": "most", "chemical_potentials_from_elements_at_0_K_eV": {"V": -2.58, "Zr": -4.61}, "in_equilibrium_with": ["solid ZrS₃ from the Materials Project", "solid V₃S₄ from the Materials Project"]}, "unpaired_electrons": {"+1": 0, "0": 1, "-1": 2}, "capture_of_a_carrier": {"charge_before": 0, "captures": "electron", "zero_phonon_line_eV": 0.96, "relaxation_energy_eV": 0.49, "mean_phonon_energy_meV": 33, "huang_rhys_factor": 15.0, "classical_barrier_to_nonradiative_capture_eV": 0.11, "emission_peak_if_radiative_eV": 0.47, "emission_width_at_300_K_eV": 0.4}}, "structure": {"cell": {"a": 3.677, "c": 11.854}, "sites": [["Zr", "2b", "1/3", "2/3", 0], ["S", "2a", 0, 0, 0.1216], ["S", "2b", "1/3", "2/3", 0.3785]], "relaxed_in": "r²SCAN+rVV10", "starting_structure": "a calculated one from the Open Quantum Materials Database"}, "ground_state": {"method": "r²SCAN+rVV10", "program": "our DFT code", "energy_above_hull_meV_per_atom": 0, "magnetic_order": "none"}, "notes_on_the_results": {"notes": ["Aligned by the mean electrostatic potential, HSE06's valence-band top lies 0.31 eV below r²SCAN+rVV10's, and its conduction-band bottom 0.19 eV above r²SCAN+rVV10's, whose gap is 1.29 eV with the supercell's settings. Unless it is said below, a deep level stays put while those edges move, so its depth changes by that edge's shift.", "At a charge of +1, it has 6 S at 2.22 to 2.64 Å, where Zr had 6 S at 2.57 Å, and lies 0.4 Å off the site. At a charge of 0, with one unpaired electron and 84% of the atoms' spin on one V, it has 6 S at 2.26 to 2.58 Å, where Zr had 6 S at 2.57 Å. At a charge of −1, with two unpaired electrons and 91% of the atoms' spin on one V, it has 6 S at 2.47 to 2.53 Å, where Zr had 6 S at 2.57 Å.", "At a charge of 0 the defect can capture an electron from the conduction-band bottom, which frees 0.96 eV. The atoms then move, by 2.6 amu^½ Å in mass-weighted distance, and give 0.49 eV to phonons, so the emission peaks at 0.47 eV. Of that relaxation, 0.20 eV is the correction for the cell's size, mostly for the ions' polarisation beyond it. The motion and its forces are only those within the cell. By the forces that set off that motion, the phonons' mean energy is 33 meV, and so the Huang–Rhys factor is 15. That makes the band 0.30 eV wide at half its height in the cold, and 0.40 eV at 300 K. The two states' parabolas cross 0.11 eV up, which is the classical barrier to capture without light. Any error in HSE06's gap passes into these energies. Stiff modes rule the phonons' mean energy, so the Huang–Rhys factor is a lower bound. This isn't the light of a transition within V's own d or f shells, which wasn't calculated. In our tests in GaN, this method's emission peaks were 0.15 to 0.9 eV too low."]}, "run_times": {"this_property": ["Our DFT code, r²SCAN single point, 2 runs (6 atoms): 6 s (72 k-points) and 8 s (400 k-points) on 4 vCPUs (AMD EPYC).", "Our DFT code, r²SCAN single point with band energies, 4 runs (6 atoms): from 6 s (72 k-points, bands at 24 k-points) to 9 s (72 k-points, bands at 64 k-points) on 4 vCPUs (AMD EPYC), summing to 30 s.", "Our DFT code, HSE06 single point with band energies (6 atoms, 192 k-points, bands at 1 k-point): 22 s on 16 vCPUs (AMD EPYC).", "Our DFT code, r²SCAN DFPT Γ-point phonons, permittivity and Born charges with their ground state (6 atoms, 192 k-points, 576-point k-mesh for the density and further k-points of its own for the field's response): 22 s on 16 vCPUs (AMD EPYC).", "pydefect, finite-size charge corrections, 15 runs: 2 to 3 s each on 4 vCPUs (AMD EPYC), summing to 38 s.", "Its runs, timed or not, include those on the perfect crystal, and any on an element, but not those behind its hull of competing phases."]}}